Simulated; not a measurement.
{"formula": "Li3PtO4", "space_group": "P2/c", "property": "altermagnetism and spin splitting", "method": {"name": "r²SCAN", "program": "dft", "known_error": "Its classing of a given order agreed with a second analysis for all 137 antiferromagnets in our tests, so it is as sure as the calculated order and structure."}, "notes": ["These values belong to the calculated collinear order, which may well not be the real one, and another order would have others.", "The values leave out spin–orbit coupling.", "The remaining notes are on the crystal's structure and ground state.", "The ground state's two gaps alone don't show whether spin–orbit coupling has inverted the bands.", "Without a U, r²SCAN can turn an insulating oxide or halide with moments into a metal.", "r²SCAN can give a metal moments that are too large, or that the real one lacks, and can choose the wrong order."], "caution": "The crystal's structure or ground state is in some doubt; see the notes after the results.", "values": {"is_altermagnet": false, "largest_spin_moment_within_a_sphere_μB": 0.27}, "structure": {"cell": {"a": 5.064, "b": 5.862, "c": 5.158, "beta": 110.14}, "sites": [["Li", "2e", 0, 0.0966, 0.25], ["Li", "2e", 0, 0.6369, 0.25], ["Li", "2f", 0.5, 0.8853, 0.25], ["Pt", "2f", 0.5, 0.366, 0.25], ["O", "4g", 0.2562, 0.1386, 0.0144], ["O", "4g", 0.2724, 0.3842, 0.5025]], "relaxed_in": "r²SCAN", "starting_structure": "a calculated one from the Open Quantum Materials Database"}, "ground_state": {"method": "r²SCAN", "program": "dft", "energy_above_hull_meV_per_atom": 8, "magnetic_order": "antiferromagnetic", "kind_of_order_is_decided_in_this_method": false}, "notes_on_the_results": {"notes": ["In the calculated order, spins are opposed in all of the Pt–Pt pairs at 3.02 Å. The real crystal's pattern can be another.", "It isn't an altermagnet, since a translation takes one spin's atoms to the other's, which makes the two spins' bands the same at every k-point. None of the orders that were searched is one.", "The remaining notes are on the crystal's structure and ground state.", "The magnetic order is undecided, since the lowest states are too close to rank with confidence."]}}